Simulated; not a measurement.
{"formula": "KCrUO6(NO3)", "space_group": "P2_1/c", "property": "spin–orbit splittings at the band edges", "method": {"name": "r²SCAN with spin–orbit coupling", "program": "dft", "known_error": "In our tests on 11 semiconductors with no atom heavier than tellurium, r²SCAN's split-off energies were typically 5% under the measured ones (in Carrier and Wei, arXiv:cond-mat/0403409), while its gaps are usually too narrow, and its spin splittings have had only one test against measurement (Sakano et al., arXiv:1205.3005)."}, "notes": ["The bands, and so the gap, were made self-consistent with spin–orbit coupling, with no atom moved.", "The crystal has an inversion, which with time reversal keeps every level twofold, so no band's spins are split.", "Coordinates of k are in the reciprocal axes of the conventional cell.", "The remaining notes are on the crystal's structure and ground state.", "Where empty 5f levels set the gap, that in r²SCAN can be far narrower than a hybrid functional's, and we haven't tested it against measurement.", "With spin–orbit coupling a gap in r²SCAN is usually too narrow, so it needn't be nearer the real one than the gap without."], "caution": "The crystal's structure or ground state is in some doubt; see the notes after the results.", "structure": {"cell": {"a": 10.026, "b": 7.225, "c": 14.292, "beta": 125.16}, "sites": [["K", "4e", 0.1831, 0.0545, 0.1849], ["Cr", "4e", 0.3618, 0.5681, 0.312], ["U", "4e", 0.3149, 0.7038, 0.0389], ["N", "4e", 0.1223, 0.133, 0.4229], ["O", "4e", 0.0362, 0.235, 0.8719], ["O", "4e", 0.1278, 0.6703, 0.4731], ["O", "4e", 0.1702, 0.0231, 0.378], ["O", "4e", 0.1714, 0.0929, 0.5249], ["O", "4e", 0.2321, 0.0933, 0.7666], ["O", "4e", 0.3218, 0.6972, 0.2021], ["O", "4e", 0.3529, 0.6993, 0.4029], ["O", "4e", 0.4529, 0.5232, 0.624], ["O", "4e", 0.4984, 0.0778, 0.3885]], "relaxed_in": "r²SCAN", "starting_structure": "a calculated one from the Materials Project"}, "values": {"r²SCAN_gap_without_the_coupling_eV": 2.48, "r²SCAN_gap_with_the_coupling_eV": 2.24, "valence_top_at": "Γ", "conduction_bottom_at": "near k = (0.25, 0.33, 0)", "valence_spin_splitting_meV": 0, "valence_spin_splitting_coefficient_α_eV_Å": 0, "conduction_spin_splitting_meV": 0, "conduction_spin_splitting_coefficient_α_eV_Å": 0}, "ground_state": {"method": "r²SCAN", "program": "dft", "energy_above_hull_meV_per_atom": 0, "magnetic_order": "none"}, "notes_on_the_results": {"notes": ["Without the coupling, neither edge is a threefold level that lies clear of the other bands, so no split-off energy is given.", "The remaining notes are on the crystal's structure and ground state.", "The ground state's band edges weren't searched for again with spin–orbit coupling, so its gap with that may be too wide."]}, "run_times": {"this_property": ["r²SCAN+SOC single point with band energies (52 atoms, 12 k-points, with a search for the band edges over many further k-points): 64 s on 16 vCPUs (AMD EPYC)."]}}